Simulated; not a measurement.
{"formula": "CaY4Cu5", "space_group": "P4/mmm", "property": "orbital make-up of the electronic states", "method": {"name": "r²SCAN, with Löwdin's projections of the states", "program": "our DFT code", "known_error": "In our tests on 61 crystals, our DFT code and VASP agreed within 0.05 eV on a centre and 1 point on a share nine times in ten, but another choice of orbitals often changes a share by 10 to 60% of itself, and typically moves a centre by 0.1 eV, or by 0.3 for an early metal's d and 0.7 for a metal's p."}, "notes": ["Our DFT code projects the states on free atoms' orbitals, made orthogonal by Löwdin's method, and our own script averages over energy, so counts and shares are approximate.", "A shell's centre is the mean energy of the middle 80% of its filled states, over all its element's atoms, and its marks are the means around their 10% and 90% points. Its count includes its share of the bonds, so a formally empty shell has one too.", "Energies are from the Fermi level, and states are counted down to −12 eV, or −17 for Y 4d. A shell may have gaps between its marks, so its centre is a mean and needn't be a level. Weight in a distant band can pull a mark far out, and the centre too.", "Densities of states are of both spins, and are converged to about 5%, except beside narrow peaks and in dips. Those at the Fermi level are averaged over about 0.1 eV, so beside a steep edge they take in its tail.", "The rest of the states lies in shells that aren't named, such as most elements' outer s, or in no orbital, as between the atoms. Most metals' empty p shells aren't projected on, so their neighbours' counts and shares take in part of that weight.", "The empty d shell of Ca is projected on for the shares, and not for the counts.", "The d shells of Ca and Y are wide enough to take in part of the neighbours' states, so their weight in the filled states and at the Fermi level can be too high."], "values": {"filled_shells": {"Y 4d": {"electrons_per_atom": 2.3, "centre_eV": -1.97, "lower_mark_eV": -4.0, "upper_mark_eV": -0.3}, "Cu 3d": {"electrons_per_atom": 9.7, "centre_eV": -3.1, "lower_mark_eV": -3.5, "upper_mark_eV": -2.6}}, "states_at_the_fermi_level_per_eV_per_atom": 0.58, "mean_states_per_eV_per_atom_in_ranges_from_the_fermi_level": {"−1.5 to 0 eV": 0.54, "−0.3 to 0 eV": 0.62, "0 to 0.3 eV": 0.59, "0 to 1.5 eV": 0.71}, "shares_at_the_fermi_level_percent": {"Y 4d": 53, "Ca 3d": 9, "Cu 3d": 8, "the rest": 30}, "states_at_the_fermi_level_per_eV_per_atom_of_its_element": {"Ca 3d": 0.52, "Y 4d": 0.77, "Cu 3d": 0.089}}, "structure": {"cell": {"a": 3.477, "c": 17.415}, "sites": [["Ca", "1a", 0, 0, 0], ["Y", "2g", 0, 0, 0.2024], ["Y", "2g", 0, 0, 0.4009], ["Cu", "1d", 0.5, 0.5, 0.5], ["Cu", "2h", 0.5, 0.5, 0.1122], ["Cu", "2h", 0.5, 0.5, 0.3009]], "relaxed_in": "r²SCAN", "starting_structure": "a calculated one from the Alexandria database"}, "ground_state": {"method": "r²SCAN", "program": "our DFT code", "energy_above_hull_meV_per_atom": 40, "magnetic_order": "none"}, "notes_on_the_results": {"notes": ["Within 1.5 eV of the Fermi level the density of states, per eV and atom and averaged over about 0.1 eV, is highest (1.26) at +0.70 eV. It stays above half of that from +0.38 to +0.97 eV. Within 1.5 eV of the Fermi level it is lowest (0.21) at the lower end of that range."]}, "run_times": {"this_property": ["Our DFT code, r²SCAN single point with density of states, 2 runs (10 atoms, 300 k-points, 1,444-point k-mesh for the density of states): 20 to 22 s each on 16 vCPUs (AMD EPYC).", "Of these, the runs added for the analysis of the shells (methods run: r²SCAN) used 5.3 vCPU-minutes.", "Of these, the runs added for the analysis of the Fermi level (methods run: r²SCAN) used 5.9 vCPU-minutes.", "A calculation may also rest on runs that weren't added for it."]}}